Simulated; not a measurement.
{"material": "amorphous In₅₆Ga₄₄ oxide", "family": "amorphous oxide semiconductors", "design": {"base": "In", "second": "Ga", "second_percent": 44, "third": null, "third_percent": 0, "fourth": null, "fourth_percent": 0}, "nominal_atomic_percent": {"Ga": 17.6, "In": 22.4, "O": 60.0}, "method": "One cell of this glass, which learned potentials quenched from the melt and DFT then relaxed. One cell's values scatter about the glass's. Springs kept the hot anions from pairing. So fast a quench leaves more disorder than a real glass has, and the composition may really crystallise or unmix. VASP then calculated the cells in r²SCAN+rVV10 at one k-point, without spin. A cell counts as relaxed if no force is over 0.15 eV/Å. A learned potential proposes how the ions follow a strain or a field, and directions in which it slides are pinned. That can leave one cell's modulus a fifth too high. The moduli are Voigt's averages, an upper bound. Neighbours are counted within 1.32 times the cation's usual distance to its three nearest anions, and their means are over the cations. The mean bond length averages each kind of bond's median. The formation energy is from the elements' crystals and molecules, whose runs had their own cutoff and k-meshes, with no correction. The electrons' responses are plain r²SCAN's. ε∞ is from our DFT code, by perturbation theory on a 3×3×3 mesh, with the cells as VASP had relaxed them. The ions' part of κ is VASP's, with Born charges from a finite field at one k-point. The spectrum is VASP's, of independent electrons on a 3×3×3 mesh, with the empty bands raised by HSE06's shift. Tauc's line is fitted where α is 30,000 to 200,000 per cm, and no gap is given where it ends well below the cells' lowest transitions. The index is at 633 nm, from our DFT code's ε∞, with that spectrum's dispersion.", "check_against_measurements": {"summary": "Against measurements on dense films and bulk glasses of oxides and oxynitrides, this method's mean error, and its root-mean-square error in a change, were: density 1% low and 5% (45 cases); Young's modulus 18% low and 21% (29 cases); index 1% high and 3% (34 cases); dielectric constant κ 3% low and 37% (76 cases); Tauc gap 13% low and 23% (31 cases, and 1 with no value). Over amorphous materials of all sorts, they were 1% high and 2% for 50 bond lengths, and 1% high and 13% for 53 coordination numbers. No formation energy or thermal conductivity was compared. Those cases had ε∞ from VASP's finite field at one k-point, so the index and κ with our DFT code's ε∞ haven't been compared with measurements.", "properties": {"density": {"bar": "met", "least_change_taken_as_resolved": "12%"}, "Young's modulus": {"bar": "missed, with an error in a change of 21% (23% among films), against a bar of 11% and 64% for predicting no change", "least_change_taken_as_resolved": "26%"}, "refractive index": {"bar": "missed, with an error in a change of 4.1% among films, against a bar of 3.5% and 19% for predicting no change", "least_change_taken_as_resolved": "7%"}, "dielectric constant κ": {"bar": "missed, with an error in a change of 37% (45% among films), against a bar of 15% and 90% for predicting no change", "least_change_taken_as_resolved": "57%"}, "mean bond length": {"bar": "missed, with an error in a change of 2.7% among films, against a bar of 2% and 22% for predicting no change", "least_change_taken_as_resolved": "4%"}, "mean coordination number": {"bar": "missed, with an error in a change of 13% (15% among films), against a bar of 10% and 69% for predicting no change", "least_change_taken_as_resolved": "17%"}}}, "atoms_in_the_cell": {"Ga": 18, "In": 22, "O": 60}, "density_g_per_cm3": 6.247, "youngs_modulus_gpa": 110.715, "mean_coordination": 5.125, "mean_bond_length_angstrom": 2.046, "formation_energy_ev_per_atom": -1.878, "static_dielectric_constant": 13.992, "refractive_index": 2.089, "bulk_modulus_gpa": 104.991, "shear_modulus_gpa": 41.803, "electronic_dielectric_constant": 4.154, "hse06_gap_between_levels_at_gamma_ev": 2.602, "failures": [], "structure_from_the_learned_potential": {"cubic_cell_side_angstrom": 10.806, "positions_angstrom": {"Ga": [[5.641, 5.014, 4.463], [6.078, 8.01, 4.796], [5.757, 2.842, 1.715], [0.966, 10.748, 10.735], [3.42, 7.806, 10.652], [1.71, 9.528, 6.154], [8.245, 5.067, 1.507], [4.954, 2.6, 9.266], [9.006, 6.172, 8.024], [3.731, 7.544, 6.944], [10.255, 2.881, 10.421], [6.788, 3.875, 7.154], [2.723, 0.846, 4.15], [5.364, 1.132, 6.45], [9.865, 3.471, 7.207], [8.711, 6.131, 4.36], [10.449, 0.956, 5.395], [3.955, 0.01, 1.527]], "In": [[2.539, 4.876, 8.794], [0.638, 6.17, 6.179], [0.404, 5.837, 0.344], [6.142, 5.578, 9.986], [3.502, 5.623, 2.078], [1.528, 8.847, 2.347], [6.737, 10.752, 3.536], [2.23, 2.87, 1.084], [1.862, 1.688, 7.871], [7.228, 0.597, 0.056], [6.467, 8.825, 7.767], [6.149, 8.115, 1.142], [9.203, 8.561, 2.269], [9.467, 0.586, 8.621], [3.042, 3.728, 5.274], [0.306, 3.75, 3.276], [9.171, 8.763, 5.905], [0.859, 8.205, 8.901], [3.763, 10.218, 9.031], [9.626, 0.975, 2.137], [8.622, 8.554, 9.92], [7.84, 2.744, 4.226]], "O": [[7.444, 5.155, 8.332], [4.685, 9.595, 0.299], [3.691, 1.493, 5.619], [3.893, 5.372, 4.1], [4.046, 8.133, 8.749], [9.59, 10.705, 6.598], [5.373, 4.2, 6.047], [9.663, 7.705, 4.123], [0.075, 7.554, 1.552], [2.979, 10.213, 3.028], [9.867, 2.064, 4.046], [2.207, 2.527, 3.576], [4.794, 6.571, 0.508], [0.583, 1.34, 9.547], [10.378, 9.713, 9.627], [7.784, 9.534, 0.917], [3.571, 1.462, 9.049], [0.26, 2.224, 6.576], [1.111, 4.706, 4.896], [6.772, 4.322, 0.752], [9.567, 4.554, 0.328], [9.166, 1.269, 0.05], [8.849, 10.279, 3.474], [6.714, 7.649, 9.803], [5.852, 8.845, 3.154], [3.062, 8.537, 5.563], [7.944, 6.908, 1.59], [0.416, 8.238, 6.758], [1.271, 3.872, 10.172], [2.994, 7.626, 1.72], [10.002, 6.937, 9.552], [0.148, 2.519, 1.506], [5.12, 10.377, 7.409], [6.085, 2.278, 7.818], [1.531, 4.883, 1.913], [2.124, 9.282, 10.285], [9.051, 4.685, 3.238], [9.264, 6.225, 6.093], [2.462, 6.266, 7.214], [4.582, 4.398, 9.237], [7.152, 9.254, 5.591], [2.019, 6.632, 9.957], [2.522, 0.85, 0.703], [8.326, 3.549, 6.129], [10.6, 5.032, 7.824], [4.089, 3.71, 1.397], [7.616, 10.359, 9.043], [9.254, 2.692, 8.743], [8.431, 8.008, 7.773], [6.869, 6.379, 4.285], [0.176, 10.26, 1.573], [6.285, 3.749, 3.322], [1.14, 10.77, 4.887], [5.466, 7.362, 6.434], [6.652, 1.249, 5.149], [7.572, 1.648, 2.286], [5.082, 1.064, 2.499], [2.611, 3.494, 7.276], [1.962, 10.367, 7.751], [5.708, 1.908, 10.801]]}}, "structure_relaxed_by_dft": {"cubic_cell_side_angstrom": 10.802, "positions_angstrom": {"Ga": [[5.636, 5.013, 4.473], [6.058, 8.006, 4.792], [5.744, 2.835, 1.726], [0.965, 10.742, 10.732], [3.415, 7.783, 10.647], [1.725, 9.516, 6.136], [8.234, 5.062, 1.502], [4.947, 2.606, 9.274], [9.005, 6.17, 8.023], [3.733, 7.535, 6.944], [10.247, 2.884, 10.41], [6.795, 3.866, 7.158], [2.733, 0.847, 4.138], [5.361, 1.133, 6.459], [9.875, 3.475, 7.195], [8.709, 6.13, 4.348], [10.438, 0.944, 5.374], [3.964, 0.021, 1.529]], "In": [[2.514, 4.876, 8.776], [0.627, 6.178, 6.158], [0.397, 5.841, 0.343], [6.136, 5.576, 9.984], [3.497, 5.624, 2.083], [1.53, 8.838, 2.377], [6.734, 10.746, 3.557], [2.225, 2.875, 1.059], [1.866, 1.676, 7.851], [7.21, 0.582, 0.059], [6.46, 8.814, 7.78], [6.157, 8.115, 1.141], [9.213, 8.568, 2.281], [9.453, 0.595, 8.616], [3.029, 3.73, 5.272], [0.313, 3.747, 3.265], [9.156, 8.775, 5.897], [0.867, 8.212, 8.883], [3.776, 10.22, 9.052], [9.617, 0.974, 2.128], [8.627, 8.555, 9.913], [7.845, 2.755, 4.215]], "O": [[7.441, 5.153, 8.342], [4.72, 9.613, 0.299], [3.674, 1.479, 5.638], [3.881, 5.372, 4.107], [4.065, 8.123, 8.751], [9.572, 10.704, 6.596], [5.361, 4.187, 6.056], [9.686, 7.707, 4.13], [0.08, 7.558, 1.554], [2.989, 10.196, 3.025], [9.866, 2.069, 4.033], [2.201, 2.53, 3.58], [4.8, 6.565, 0.52], [0.586, 1.342, 9.534], [10.38, 9.711, 9.616], [7.803, 9.527, 0.928], [3.568, 1.464, 9.027], [0.265, 2.211, 6.562], [1.103, 4.707, 4.892], [6.763, 4.301, 0.742], [9.557, 4.556, 0.321], [9.147, 1.268, 0.044], [8.856, 10.28, 3.496], [6.718, 7.645, 9.806], [5.851, 8.846, 3.14], [3.081, 8.518, 5.532], [7.944, 6.909, 1.611], [0.414, 8.244, 6.744], [1.259, 3.869, 10.156], [2.989, 7.624, 1.725], [10.003, 6.938, 9.55], [0.149, 2.512, 1.495], [5.119, 10.367, 7.419], [6.092, 2.269, 7.832], [1.527, 4.891, 1.906], [2.14, 9.277, 10.279], [9.049, 4.672, 3.231], [9.25, 6.21, 6.089], [2.442, 6.279, 7.21], [4.567, 4.409, 9.232], [7.135, 9.263, 5.577], [2.016, 6.625, 9.951], [2.531, 0.854, 0.694], [8.329, 3.558, 6.114], [10.62, 5.038, 7.822], [4.078, 3.712, 1.407], [7.608, 10.351, 9.04], [9.237, 2.704, 8.73], [8.43, 8.01, 7.763], [6.863, 6.383, 4.277], [0.186, 10.259, 1.588], [6.287, 3.759, 3.318], [1.137, 10.75, 4.867], [5.475, 7.342, 6.443], [6.657, 1.263, 5.156], [7.559, 1.638, 2.284], [5.064, 1.078, 2.542], [2.602, 3.495, 7.266], [1.98, 10.341, 7.747], [5.676, 1.883, 0.012]]}}, "run_times": ["r²SCAN response to a field in our DFT code, 4 runs (100 atoms): 26 to 31 s each on one H100."]}